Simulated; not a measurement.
{"formula": "Ba2InAlO5", "space_group": "P6_3/mmc", "property": "barrier to an ion's migration", "of": {"ion": "O", "charge": -2, "mechanism": "vacancy", "path": "the easiest that leads in all three directions"}, "method": {"name": "r²SCAN in a supercell, on paths from nudged elastic bands in the learned potential PET-MAD", "program": "The DFT code, with UPET 0.3.1 and ASE 3.30 for the paths", "known_error": "For doubly charged ions in crystals without moments we have compared only four barriers with measurements, which plain r²SCAN missed by 0.1 to 0.3 eV, three of them too low; the highest of those barriers is about 2.7 eV."}, "notes": ["The barrier is the least energy, above the lowest form of one isolated vacancy, at which the hops that were found join into one network in three directions. The energy to make the vacancy, its binding to other defects, and zero-point motion are left out.", "The supercell has 108 atoms and repeats every 10.1 Å, with the crystal's lattice held. The vacancy is made by removing O²⁻, against a uniform background charge, so no polaron goes with it.", "The potential's own figures come from structures that the learned potential PET-MAD relaxed and DFT didn't. The potential was trained on r²SCAN, and has no notion of charge.", "An element's sites are numbered in the order in which the structure lists them.", "The search follows a limited number of forms and hops, and can miss a lower path.", "Fixed settings of the search for hops, unless a run says otherwise: BFGS relaxes the defect's forms to 0.015 eV/Å or for 150 steps, whichever comes first. Each hop is first relaxed halfway along, in up to 5 of the roomiest ways past the atoms in between. Only hops that may bear on a barrier, and a few more, get a band, by one of those ways. Another way gets one only if its middle lies below that band's top, so a lower way can be missed. A band starts with 5 to 9 images between its ends, and has springs of 1 eV/Å² and the improved tangent. FIRE moves it to 0.3 eV/Å or for 25 steps, and then, with its top image climbing and looser limits for the others, to 0.04 eV/Å or for 80 steps. A band that passes a resting place is split there. A top image that hasn't settled is then moved on its own, by BFGS. A hop is given up if its ends relax to other places, if over 0.12 eV/Å is left on its top image, or if an atom jumps over 2.2 Å between images. In a larger cell BFGS relaxes each form and saddle to 0.01 eV/Å or for 110 steps, with a saddle kept from moving along its unstable mode, or along its band if none is found. It counts as lost there if its fastest atom's distance to one of its 4 nearest neighbours changes by over 0.3 Å. Any band still running 120 minutes into the search is stopped, and so is any relaxation at 180 minutes.", "Fixed settings of the denser bands in PET-MAD: up to 12 hops that still have no saddle, and may decide the easiest path or the barrier that was asked for, get such bands from two starts, and keep the lower. Those have 7 to 35 images between their ends, whatever number the run has set, and springs of 5 eV/Å². FIRE moves them whole for up to 250 steps, and only then do their top images climb, by BFGS. They are given up 220 minutes into the search, and in this potential the search's other two limits on time are 180 minutes longer than usual.", "Fixed settings of DFT's correction of a hop: it takes up to 10 quasi-Newton steps, which start from the potential's force constants and move no atom over 0.2 Å. They end once the next is predicted to change the energy by under 0.02 eV, or 0.06 after the last that is allowed, and that change is added. A saddle whose first forces reach 0.15 eV/Å (rms) is also tested by a step off it, if any step is left.", "The remaining notes are on the crystal's structure and ground state.", "A real form can lie above another if it is made at high pressure or temperature. DFT can also misrank two forms, as r²SCAN puts rutile above anatase, and hcp Co above bcc.", "The gap of an oxide of Zn, Cd, In or tetravalent Sn in r²SCAN is often half the real one."], "caution": "Some of these results are doubtful; see the notes after them.", "values": {"barrier_in_all_three_directions_eV": 3.33, "hops_calculated_in_DFT": [{"between": "O2 and O3", "length_Å": 3.15, "saddle_above_the_lowest_form_eV": 2.24}, {"between": "O3 and O1", "length_Å": 2.83, "saddle_above_the_lowest_form_eV": 3.33}], "neighbours_of_the_moving_ion": {"at_the_limiting_saddle": "1 Al at 1.68 Å", "nearest_other_atom_there": "Ba at 2.54 Å", "nearest_Al_there_had_they_not_moved": "1.56 Å", "nearest_Al_when_it_is_on_its_lattice_site": "2 at 1.72 Å"}, "by_the_learned_potential_alone": {"barrier_in_all_three_directions_without_size_correction_eV": null, "energies_along_the_limiting_hop_without_size_correction_eV": [1.79, 1.93, 2.41, 3.19, 2.87, 2.36, 2.23], "limiting_hop_bows_by_Å": 0.4}}, "structure": {"cell": {"a": 5.86, "c": 19.765}, "sites": [["Ba", "2a", 0, 0, 0], ["Ba", "2c", "1/3", "2/3", 0.25], ["Ba", "4f", "1/3", "2/3", 0.6057], ["In", "4f", "1/3", "2/3", 0.0667], ["Al", "4e", 0, 0, 0.1631], ["O", "2b", 0, 0, 0.25], ["O", "6g", 0.5, 0, 0], ["O", "12k", 0.1633, 0.3266, 0.1338]], "relaxed_in": "r²SCAN", "starting_structure": "a measured one from the Crystallography Open Database"}, "ground_state": {"method": "r²SCAN", "program": "dft", "energy_above_hull_meV_per_atom": 18, "magnetic_order": "none"}, "notes_on_the_results": {"notes": ["In PET-MAD the perfect supercell is slightly unstable: relaxed from small random shifts, its atoms end up to 0.42 Å from their sites, and its energy falls by 5.0 meV per atom, or 0.54 eV in all. The hops are those of the distorted supercell, with one of each kind standing for the rest, though sites that should be alike differ by 0.03 eV.", "As the potential relaxes it in this supercell, without DFT, the vacancy is lowest at O2. It is 1.76 eV higher at O3 and 2.22 eV higher at O1.", "The barrier isn't corrected for the strain between the defect and its periodic copies, which is often worth 0.1 eV. The potential's correction, from a cell of 324 atoms (17.6 Å), wasn't applied, since its energies shift there against each other by up to 0.84 eV, which is more than strain would explain, so the cell's size may matter more than usual. With the larger cell's energies, the potential's own barrier would go from 3.19 to 3.32 eV. No elastic band was run there, and its forms and saddles were only relaxed again, so one of them may have turned into another.", "On the potential's vacancy and saddle, r²SCAN found forces of 0.27 eV/Å (rms). Relaxing them in r²SCAN moved atoms by up to 0.37 Å. That took 1 step for the vacancy and 2 steps for the saddle.", "Of 7 candidate hops, the potential has a finished band for 6. With no correction for the cell's size, it has the limiting hop's top at 3.19 eV. The lowest hops that this calculation left to the potential are one from O2 to O2, of 2.93 Å along a, with its top at 0.67 eV; one from O3 to O3, of 2.87 Å along a, at 2.61 eV; one from O2 to O3, of 4.28 Å, at 3.12 eV. Those with no finished band include one from O2 to O3, of 4.32 Å, whose roughly relaxed middle lies at 5.53 eV.", "The easiest path, which crosses the crystal in the ab plane, takes 0.55 eV with a size correction, by a calculation that rests partly on structures which only the potential relaxed.", "The potential's own barrier has no value, since the vacancy's forms shift against each other by 0.82 eV between supercells of 108 and 324 atoms. Taken as they stand, its energies give 3.19 eV in this supercell. The potential's own barrier is rough, as any over 3 eV is, since a potential learns few cells that are so squeezed.", "In the supercell the potential has 0.67 eV for the saddle that limits its own easiest path, and on the same structures, with no atom moved, a second potential, PET-OMat, has 0.56 eV.", "The remaining notes are on the crystal's structure and ground state.", "The crystal lies 18 meV per atom above another structure of this formula, one built by analogy with a form of Ba₂InGaO₅, in space group Imma."]}, "run_times": {"this_property": ["The learned potential PET-MAD, relaxations and nudged elastic bands for a vacancy's hops, then single points of the smaller cell in PET-OMat (107 atoms, at least 6 paths, minima and saddles relaxed again with 323 atoms): 24 min on 16 vCPUs (Intel Xeon).", "The learned potential PET-MAD, finite-difference Hessian to precondition DFT's steps, 3 runs (107 atoms): 1.8 to 1.9 min each on 4 vCPUs (AMD EPYC), summing to 5.6 min.", "r²SCAN single point, 8 runs (107 atoms, 1 k-point, charged cell): 13 to 22 s each on 16 vCPUs, summing to 2.1 min.", "Together these used 7.4 vCPU-hours."]}}